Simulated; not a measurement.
{"formula": "K2AgSb3O9", "space_group": "Pn-3", "property": "point defect", "of": {"defect": "O vacancy", "site": ["O", "12f", 0.612, 0.25, 0.25]}, "method": {"name": "HSE06 supercell at one k-point, with the atoms held where r²SCAN left them after a search in PBEsol, and corrected for its size", "program": "VASP 6.6.1, with our DFT code for the band gap and the permittivities, and pydefect 0.10.1 for the correction", "known_error": "Seven anion vacancies' levels were 0.5 eV from measured ones on average."}, "notes": ["Charges from +2 to 0 were calculated, in a supercell of 60 atoms whose images lie 9.5 Å apart. There, at one mean-value k-point, away from Γ, VASP relaxed seven defect structures with PBEsol, and then, with r²SCAN, the best at each charge that the defect held. A relaxation stops, often at its first step in the second functional, once it is predicted to gain under 4 meV more in the first or 8 meV in the second, and that gain is counted. One that runs out of steps may have up to 50 meV left. The size correction (after Kumagai and Oba) uses a static permittivity of 9.4. Of two sites it is on the one that is lowest at a charge of +2, by 0.09 eV in PBEsol. Its other charges were started only there, and on another site its levels may differ.", "The remaining notes are on the crystal's structure and ground state.", "r²SCAN puts Cu's and Ag's filled d levels too high, so such a compound's gap is typically 0.8 to 1.5 eV too narrow, and can close.", "With spin–orbit coupling a gap in r²SCAN is usually too narrow, so it needn't be nearer the real one than the gap without."], "caution": "Some of these results are doubtful; see the notes after them.", "structure": {"origin_choice": 2, "cell": {"a": 9.528}, "sites": [["K", "8e", 0.3976, 0.3976, 0.3976], ["Ag", "4b", 0, 0, 0], ["Sb", "12g", 0.0912, 0.75, 0.25], ["O", "12f", 0.612, 0.25, 0.25], ["O", "24h", 0.0393, 0.0897, 0.7506]], "relaxed_in": "r²SCAN", "starting_structure": "a guess, made by putting other elements into another crystal's structure, and relaxing or resizing it with learned potentials"}, "values": {"host_band_gap_eV": 2.92, "stable_charges": [2, 1, 0], "further_charges_may_be_stable": true, "transition_levels": [{"charges": "+2/+1", "above_valence_band_eV": 1.64, "below_conduction_band_eV": 1.27}, {"charges": "+1/0", "above_valence_band_eV": 1.76, "below_conduction_band_eV": 1.16}]}, "ground_state": {"method": "r²SCAN", "program": "our DFT code", "energy_above_hull_meV_per_atom": 0, "magnetic_order": "none"}, "notes_on_the_results": {"notes": ["VASP then ran HSE06 on three of the defect's structures and on the perfect cell, with the atoms held. Those are the states that were stable in r²SCAN or might become so, and the hybrid hasn't tested any other charge. The valence-band top is the perfect cell's highest level, moved by r²SCAN's step from its k-point to the true top, and the gap of 2.9 eV is HSE06's by our DFT code. These values leave out spin–orbit coupling, which narrows the ground state's gap by 0.10 eV.", "As the Fermi level rises through the gap, the defect's charge goes from +2 to +1, then 0. (+2/+1) lies 1.64 eV above the valence-band top and 1.27 eV below the conduction-band bottom. (+1/0) lies 1.76 eV above the valence-band top and 1.16 eV below the conduction-band bottom. No negative state was found to be stable in the gap.", "Counting from the valence-band top, the study from r²SCAN's energies, in the same gap, has (+2/+1) at 1.49 eV; (+1/0) at 1.72 eV.", "At a charge of +2, its 2 nearest Sb (at first 2.00 Å away) move about 0.2 Å outwards. At a charge of +1, with one unpaired electron and 39% of the atoms' spin on one O and one Sb, its 2 nearest Sb (at first 2.00 Å away) move about 0.1 Å outwards. At a charge of 0, its 2 nearest Sb (at first 2.00 Å away) move by under 0.05 Å on average.", "No run was made at a negative charge, since the search stops where PBEsol shows no level of the defect's own for more electrons, so such a state isn't ruled out.", "The charge +1 is stable by only 0.06 eV, which is within this method's error, so it may not be stable at all. HSE06 often makes so wide a gap too narrow, by a few tenths of an eV or, in the widest, by over 2 eV, so levels may lie further from one edge or both than is given, and one just inside the true gap may be missed.", "The remaining notes are on the crystal's structure and ground state.", "The ground state's band edges weren't searched for again with spin–orbit coupling, so its gap with that may be too wide."]}, "run_times": {"this_property": ["Our DFT code, r²SCAN single point (60 atoms, 3×3×3 k-mesh): 11 s on 16 vCPUs (Intel Xeon).", "Our DFT code, HSE06 single point (60 atoms, 2×2×2 k-mesh): 3.0 min on 32 vCPUs (Intel Xeon).", "Our DFT code, r²SCAN single point with band energies (60 atoms, 3×3×3 k-mesh, bands at 4 k-points): 13 s on 16 vCPUs (Intel Xeon).", "Our DFT code, r²SCAN DFPT Γ-point phonons, permittivity and Born charges with their ground state (60 atoms, 3×3×3 k-mesh, further k-points of its own for the field's response): 6.6 min on 16 vCPUs (Intel Xeon).", "pydefect, finite-size charge corrections, 9 runs: 2 to 3 s each on 4 vCPUs, summing to 23 s.", "Its runs, timed or not, include those on the perfect crystal, and the semilocal search for the defect's structures."]}}